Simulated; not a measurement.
{"formula": "CdS", "space_group": "Pmmn", "property": "refractive index and optical absorption", "method": {"name": "r²SCAN+rVV10 by independent particles, moved to HSE06's gap, without excitons, local fields, phonons or spin–orbit coupling", "program": "dft", "known_error": "In our tests on 54 crystals with direct gaps over 1.2 eV, it missed the refractive index measured below the gap by 3% on average, while Abbe numbers were about a quarter too high, and absorption near the edge was often only half the measured."}, "notes": ["The onsets share the error of HSE06's gap. In our tests on 150 semiconductors to which it gave 1 to 4 eV, HSE06 missed the measured gap by 0.3 eV on average, and was up to about 1 eV too narrow in ionic ones.", "The remaining notes are on the crystal's structure and ground state.", "The gap in r²SCAN+rVV10 is typically 20 to 30% too narrow, by our tests."], "caution": "The crystal's structure or ground state is in some doubt; see the notes after the results.", "structure": {"origin_choice": 2, "cell": {"a": 4.163, "b": 12.899, "c": 6.083}, "sites": [["Cd", "2a", 0.25, 0.25, 0.0881], ["Cd", "4e", 0.25, 0.6044, 0.4188], ["S", "2b", 0.25, 0.75, 0.1473], ["S", "4e", 0.25, 0.0945, 0.3406]], "relaxed_in": "r²SCAN+rVV10", "starting_structure": "a calculated one from the Alexandria database"}, "values": {"refractive_index_at_long_wavelengths": 2.24, "electronic_permittivity": 5.01, "refractive_index_at_589_nm": 2.43, "refractive_index_at_589_nm_by_polarisation": {"along a": 2.44, "along b": 2.46, "along c": 2.37}, "birefringence_at_long_wavelengths": 0.092, "birefringence_at_589_nm": 0.094, "abbe_number": null, "onset_of_direct_absorption_at_1_per_μm_eV": 2.3, "onset_above_band_gap_eV": 0.1, "onset_of_direct_absorption_at_10_per_μm_eV": 3.33, "direct_absorption_at_589_nm_per_μm": 0, "efficiency_of_an_ideal_solar_cell_0.5_μm_thick_by_direct_absorption_percent": 16.2}, "measured": ["Measured on CdS (P63mc): electronic permittivity 5.26.", "Measured on CdS (hexagonal, P63mc): electronic permittivity 5.3 (298 K).", "Measured on CdS (P63mc): refractive index 2.32.", "Measured on CdS (P63mc): refractive index 2.5 (at 589.3 nm, in the basal plane).", "Measured on CdS (wurtzite, P63mc): refractive index 2.321 (at 1400 nm, along c).", "Measured on CdS (phase not stated): refractive index 2.5 (average).", "Measured on CdS (hexagonal, P63mc): refractive index 2.336 (at 1000 nm, in the basal plane).", "Measured on CdS (P63mc): refractive index 2.48 (single crystal, along c).", "Measured on CdS (P63mc): refractive index 2.5 (average index).", "Measured on CdS (phase not stated): refractive index 2.46 (in the basal plane, hexagonal 6mm).", "Measured on CdS (greenockite, P63mc): refractive index 2.529 (at 589 nm, along c).", "Measured on CdS (P63mc): size of the birefringence 0.014 (single crystal, at 550 nm)."], "ground_state": {"method": "r²SCAN+rVV10", "program": "dft", "energy_above_hull_meV_per_atom": 101, "magnetic_order": "none"}, "notes_on_the_results": {"notes": ["Every transition is moved up by 0.62 eV, which makes the least direct gap 2.20 eV, as in HSE06. That is also its band gap.", "The transition across r²SCAN+rVV10's least direct gap, at Γ, is allowed: its Kane energy 2|p|²/m is 2.44 eV, as a mean over polarisations (7.3 along a, 0.00 along b and 0.00 along c). Another strong transition lies only 0.15 eV higher, and isn't counted.", "Some polarisation reaches 1 per μm at 2.21 eV, and at 2.46 eV all of them do, a spread of 0.24 eV. By axis, it is first reached at 2.21 eV along a, 2.46 eV along b and 2.36 eV along c.", "Up to 9 eV, the mean ε₂, smoothed by 0.1 eV, has peaks of 5.7 at 5.5 eV and 6.6 at 7.5 eV.", "The mean index rises by 0.1791 from 656 to 486 nm, for an Abbe number of 8.0, which doesn't count, since the crystal absorbs at or near those wavelengths.", "Sunlight (AM1.5G) offers 10.6 mA/cm² above the band gap of 2.20 eV, of which a film 500 nm thick on a mirror, with no reflection at its front, absorbs 9.3. With only the radiative loss of a perfect absorber with that gap, a film's efficiency would be 16.2%.", "The remaining notes are on the crystal's structure and ground state.", "The crystal lies 101 meV per atom above another structure of this formula, a measured one (COD 1011054) in space group P6_3mc."]}, "run_times": {"this_property": ["HSE06 single point with band energies (12 atoms, 30 k-points, bands at 3 k-points): 18 s on 16 vCPUs (AMD EPYC).", "r²SCAN+rVV10 single point with independent-particle optics (12 atoms, 60 k-points, 30-point k-mesh for the optics, 137 bands, k·p interpolation between the k-points): 64 s on 4 vCPUs (AMD EPYC).", "r²SCAN+rVV10 single point with independent-particle optics (12 atoms, 60 k-points, 1 k-point for the optics, 22 empty bands): 27 s on 4 vCPUs (AMD EPYC).", "Together these used 11 vCPU-minutes."]}}